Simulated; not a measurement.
{"material": "amorphous B₅₅C₄₅ at 2.778 g/cm³", "family": "covalent amorphous films", "design": {"base": "B", "second": "C", "second_percent": 45, "third": null, "third_percent": 0, "fourth": null, "fourth_percent": 0, "packing": 97}, "nominal_atomic_percent": {"B": 55.0, "C": 45.0}, "method": "Learned potentials (NEPs) cooled 6 melts of about 100 atoms (starting temperature 3500 to 4100 K) at 7.6 to 33 K/ps, at the design's density. Of several coolings of each, the amorphous one of lowest energy was annealed by the learned potential PET-MAD. The amorphous ones were 6 from NEP89. r²SCAN+rVV10 then relaxed each glass's atoms at 0 K. Springs hindered gas molecules from forming while it was hot, and where there is Si they also hinder any O from bonding to C or H. The density is an input. So fast a quench leaves far more dangling bonds than a real film has, and the composition may really crystallise or unmix. VASP then calculated the cells in r²SCAN+rVV10 at one k-point, without spin. A cell counts as relaxed if no force is over 0.15 eV/Å. A learned potential proposes how the ions follow a strain or a field, and directions in which it slides are pinned. That can leave one cell's modulus a fifth too high. The moduli are Voigt's averages, an upper bound. Neighbours are counted within 0.4 Å of the sum of their covalent radii but not across four-membered rings, and their means are over the atoms other than hydrogen. The mean bond length averages each kind of bond's median, and leaves out bonds to hydrogen. The formation energy is from the elements' crystals and molecules, whose runs had their own cutoff and k-meshes, with no correction. The electrons' responses are plain r²SCAN's. The spectrum is of independent electrons on a finer mesh, with the empty bands raised by HSE06's shift. The index is at 633 nm, from ε∞ in a finite field, with that spectrum's dispersion. A defect's absorption can pull a cell's index below √ε∞.", "check_against_measurements": {"summary": "Against measurements on deposited films, at their measured densities, this method's mean error, and its root-mean-square error in a change, were: Young's modulus 15% high and 31% (9 cases, and 4 with no value); index 31% high and 76% (10 cases, and 7 with no value); dielectric constant κ 4% low and 23% (13 cases, and 1 with no value). Over amorphous materials of all sorts, they were 1% high and 2% for 50 bond lengths, and 1% high and 13% for 53 coordination numbers. The index did no better than predicting no change. No formation energy or thermal conductivity was compared.", "properties": {"Young's modulus": {"bar": "missed, with an error in a change of 31%, against a bar of 22% and 143% for predicting no change", "least_change_taken_as_resolved": "37%"}, "dielectric constant κ": {"bar": "missed, with an error in a change of 23%, against a bar of 15% and 40% for predicting no change", "least_change_taken_as_resolved": "27%"}, "mean bond length": {"bar": "missed, with an error in a change of 2.7% among films, against a bar of 2% and 22% for predicting no change", "least_change_taken_as_resolved": "4%"}, "mean coordination number": {"bar": "missed, with an error in a change of 13% (15% among films), against a bar of 10% and 69% for predicting no change", "least_change_taken_as_resolved": "17%"}}, "failed": {"refractive index": "an error in a change of 76%, against a bar of 3.5% and 18% for predicting no change"}}, "density_g_per_cm3": {"mean": 2.778, "standard_error": 0.0, "cells": 6}, "youngs_modulus_gpa": {"mean": 451.972, "standard_error": 9.968, "cells": 5}, "refractive_index": {"mean": 3.445, "standard_error": 0.023, "cells": 2}, "static_dielectric_constant": {"mean": 13.689, "standard_error": 0.117, "cells": 2}, "mean_coordination": {"mean": 4.507, "standard_error": 0.048, "cells": 6}, "mean_bond_length_angstrom": {"mean": 1.639, "standard_error": 0.005, "cells": 6}, "formation_energy_ev_per_atom": {"mean": 0.365, "standard_error": 0.008, "cells": 6}, "pressure_gpa": {"mean": 12.84, "standard_error": 0.948, "cells": 6}, "reuss_lower_bound_on_youngs_modulus_gpa": 433.894, "neighbours": {"B": {"B": {"number": 2.17, "median_distance_angstrom": 1.8}, "C": {"number": 2.567, "median_distance_angstrom": 1.59}}, "C": {"B": {"number": 3.137, "median_distance_angstrom": 1.59}, "C": {"number": 1.089, "median_distance_angstrom": 1.527}}}, "notes_on_the_results": {"remarks": ["Cell 1 gave no response to a field. Its gap in r²SCAN is under 0.25 eV, which is too narrow for a finite field.", "Cell 4 gave no elastic constants. The learned potential, which proposes the ions' moves, kept sliding into other minima.", "Cell 4 gave no response to a field. Its ε∞ was very uneven or far too large, as a level in the gap can make it, and is left out.", "HSE06's highest filled and lowest empty levels at Γ, which may be a defect's, lie 0.37, 1.22, 1.44, 0.78 eV apart in the cells. It puts the six levels on each side of the gap 0.60 eV further apart, on average, than r²SCAN does.", "The cells' own indices are 3.468, 3.422.", "These cells' mean spectrum absorbs at the index's wavelength (α is about 200,000 cm⁻¹), so that figure is the real part."]}, "run_times": ["melt and quenches on learned NEPs in LAMMPS, and an anneal on PET-MAD-S 1.6, 6 runs (98 to 102 atoms): 4,090 to 6,763 s each on 4 vCPUs (AMD EPYC, Intel Xeon).", "r²SCAN+rVV10 relaxation in VASP, 6 runs (98 to 102 atoms): 329 to 1,590 s each on 16 vCPUs (AMD EPYC, Intel Xeon).", "r²SCAN response to a field in VASP, with no result: 36 s on 16 vCPUs (AMD EPYC).", "r²SCAN+rVV10 elastic constants in VASP, 5 runs (98 to 102 atoms): 504 to 1,342 s each on 16 vCPUs (AMD EPYC, Intel Xeon).", "HSE06 levels in VASP, 4 runs (98 to 102 atoms): 45 to 58 s each on 16 vCPUs (AMD EPYC, Intel Xeon).", "r²SCAN optical spectrum in VASP, 4 runs (98 to 102 atoms): 152 to 211 s each on 16 vCPUs (AMD EPYC, Intel Xeon).", "r²SCAN response to a field in VASP, 3 runs (98 to 102 atoms): 507 to 739 s each on 16 vCPUs (AMD EPYC, Intel Xeon).", "r²SCAN+rVV10 force constants in VASP, 3 runs (98 to 102 atoms): 452 to 583 s each on 16 vCPUs (AMD EPYC, Intel Xeon).", "r²SCAN+rVV10 elastic constants in VASP, with no result: 362 s on 16 vCPUs (AMD EPYC)."]}